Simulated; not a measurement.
{"formula": "BiFeSc2O6", "space_group": "R3", "property": "relaxed structure and formation energy", "method": {"name": "r²SCAN+U (U = 2.5 eV on Fe)", "program": "dft", "known_error": "On oxides and halides with a U in our tests, it missed measured formation enthalpies by 0.03 eV per atom and volumes by 1% on average. Its competing phases and elements may have used any of our builds. Put on one zero, their energies agreed within 0.13 meV per atom in nine of ten, but about one magnetic run in fifty ended in another state."}, "notes": ["A learned potential took the relaxation's first steps, and DFT finished it. No distortion of lower symmetry was looked for, except any that an order of spins or orbitals brings, so the crystal may be unstable against one.", "The values with spin–orbit coupling rest on a further run, with no atom moved and the spins started along c. All the others leave it out. In our tests on four compounds of Pb, formation energies lay 0.12 eV per atom below measured enthalpies on average without the coupling, and 0.03 below with it.", "The hull is built from a list of measured and predicted phases of these elements, in the same method. Most of those were relaxed by a learned potential and then loosely by DFT, which in a few left the potential's cell as it was.", "The energies of the metals with a U, and of O₂, F₂ and Cl₂, each have a shift that is fitted to measured formation enthalpies.", "A label such as Sc1 counts that element's sites, in the structure's order.", "Our list of phases has no other structure of this formula, so none was compared.", "Its gap is called direct or indirect in the zone of the magnetic cell, which is twice as large as the crystal's primitive cell and folds its bands.", "In our tests on oxides, the gap in r²SCAN with a U missed measured ones by 0.5 eV on average, and was about as often too wide as too narrow.", "With spin–orbit coupling a gap in r²SCAN+U is usually too narrow, so it needn't be nearer the real one than the gap without.", "r²SCAN+U can choose the wrong magnetic order, or give one to a crystal that really has none."], "structure": {"cell": {"a": 5.441, "c": 14.406}, "sites": [["Bi", "3a", 0, 0, 0], ["Fe", "3a", 0, 0, 0.4822], ["Sc", "3a", 0, 0, 0.2728], ["Sc", "3a", 0, 0, 0.7813], ["O", "9b", 0.017, 0.6686, 0.5416], ["O", "9b", 0.0312, 0.4156, 0.0475]], "relaxed_in": "r²SCAN+U (U = 2.5 eV on Fe)", "before_relaxation": {"source": "a calculated one from the Alexandria database", "space_group": "R3", "cell": {"a": 5.484, "c": 14.576}, "sites": [["Bi", "3a", 0, 0, 0], ["Fe", "3a", 0, 0, 0.4829], ["Sc", "3a", 0, 0, 0.2741], ["Sc", "3a", 0, 0, 0.7827], ["O", "9b", 0.0163, 0.6682, 0.5436], ["O", "9b", 0.0313, 0.4146, 0.0499]]}}, "values": {"formation_energy_eV_per_atom": -2.644, "energy_above_hull_meV_per_atom": 98, "band_gap_eV": 2.17, "gap_is_direct": false, "least_direct_gap_eV": 2.19, "density_g_per_cm3": 6.08, "volume_Å3_per_atom": 12.31, "magnetic_order": "antiferromagnetic", "kind_of_order_is_decided_in_this_method": true, "net_moment_μB_per_formula_unit": 0.0, "formation_energy_with_spin_orbit_eV_per_atom": -2.595, "band_gap_with_spin_orbit_eV": 2.03, "dimensions_of_bonding": 3, "is_polar": true, "nearest_neighbours_Å": {"Fe–O": 2.04, "Sc–O": 2.04, "Bi–O": 2.29}, "neighbours": {"Bi": "6 O (3 at 2.29 and 3 at 2.49 Å) [BiO₆ octahedron, angles 74 to 111°]", "Fe": "6 O (3 at 2.04 and 3 at 2.11 Å) [FeO₆ octahedron, angles 77 to 104°]", "Sc1": "6 O (3 at 2.08 and 3 at 2.18 Å) [ScO₆ octahedron, angles 75 to 102°]", "Sc2": "6 O (3 at 2.04 and 3 at 2.19 Å) [ScO₆ octahedron, angles 80 to 99°]", "O1": "1 Fe at 2.04 Å, 2 Sc at 2.08 and 2.19 Å and 1 Bi at 2.49 Å", "O2": "2 Sc at 2.04 and 2.18 Å, 1 Fe at 2.11 Å and 1 Bi at 2.29 Å"}, "shortest_distances_of_other_pairs_Å": {"Fe–Sc": 3.02, "Bi–Sc": 3.15, "Bi–Fe": 3.8, "Sc–Sc": 3.88}, "lowest_mixture_of_other_formulas": [{"formula": "Sc2O3", "space_group": "Ia-3", "share_of_atoms": 0.5, "formation_energy_eV_per_atom": -3.946, "structure_is_from": "the Materials Project"}, {"formula": "Bi2O3", "space_group": "P2_1/c", "share_of_atoms": 0.25, "formation_energy_eV_per_atom": -1.373, "structure_is_from": "the Materials Project"}, {"formula": "Fe2O3", "space_group": "R-3c", "share_of_atoms": 0.25, "formation_energy_eV_per_atom": -1.703, "structure_is_from": "the Materials Project"}], "energy_above_that_mixture_meV_per_atom": 98}, "notes_on_the_results": {"notes": ["Through its 6 O, Bi shares a face with 1 Sc, edges with 3 Sc, and corners with 6 Fe and 3 Sc. Through its 6 O, Fe shares a face with 1 Sc, edges with 3 Sc, and corners with 6 Bi and 3 Sc. Through its 6 O, Sc1 shares a face with 1 Fe, edges with 3 Bi, and corners with 3 Fe and 6 Sc (Sc–O–Sc 130 to 145°). Through its 6 O, Sc2 shares a face with 1 Bi, edges with 3 Fe, and corners with 3 Bi and 6 Sc (Sc–O–Sc 130 to 145°).", "The formation energy is relative to rhombohedral Bi, Fe's fitted energy, hcp Sc (ferromagnetic in r²SCAN, unlike the real metal; the moments lower that metal by about 40 meV per Sc atom) and O₂'s fitted energy.", "Occupations of the d shells' natural orbitals, out of 1 for each spin, with U = 2.5 eV on Fe: Fe, majority 1.00 × 3, 0.99 × 2 and minority 0.26 × 2, 0.09 × 3."]}, "run_times": {"relaxation_and_ground_state": ["The learned potential PET-OMat, first guess at the structure, which DFT may not use (10 atoms): 13 s on 4 vCPUs (AMD EPYC).", "r²SCAN+U single point, 7 runs: from 8 s (10 atoms, 98 k-points, light settings) to 15 s (20 atoms, 49 k-points, spin-polarised, light settings) on 4 vCPUs (AMD EPYC), summing to 77 s.", "r²SCAN+U single point, 5 runs (spin-polarised): from 9 s (10 atoms, 7×7×7 k-mesh) to 48 s (20 atoms, 200 k-points) on 16 vCPUs (AMD EPYC), summing to 96 s.", "r²SCAN+U relaxation (10 atoms, 98 k-points, spin-polarised, 6 steps): 11 s on 16 vCPUs (AMD EPYC).", "r²SCAN+U single point with band energies, 4 runs (20 atoms, spin-polarised): from 13 s (24 k-points, bands at 14 k-points) to 97 s (200 k-points, bands at 146 k-points) on 16 vCPUs (AMD EPYC), summing to 3.9 min.", "r²SCAN+U+SOC single point with band energies, 2 runs (20 atoms, 24 k-points): 26 s (bands at 14 k-points) and 27 s (with a search for the band edges over many further k-points) on 16 vCPUs (AMD EPYC).", "Together these used 1.8 vCPU-hours."]}}